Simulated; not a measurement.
{"formula": "Mg3InGaO6", "space_group": "R3m", "property": "electronic permittivity and Born charges", "method": {"name": "HSE06 perturbation theory, with the ions held, on the structure from r²SCAN", "program": "dft", "known_error": "In our tests of HSE06 on 19 crystals without moments, the electronic permittivity was typically 2% from the measured one, and at worst 35% too low."}, "notes": ["The indices and the reflectance, at normal incidence, hold well below the gap and above the vibrations, and the polarisability is by Clausius and Mossotti's relation. A single permittivity is a mean over directions, and the single index and the reflectance follow from the mean electronic permittivity. The principal indices are listed lowest first, and the birefringence is their spread.", "Tensors have x along a and y in the plane of a and b, and a Born tensor is that of the atom at its site's listed position, with a row for each direction of the field. An element's sites are numbered in the structure's order.", "The structure's stability wasn't tested in HSE06.", "The remaining notes are on the crystal's structure and ground state.", "The gap in r²SCAN is typically 20 to 30% too narrow, by our tests."], "values": {"electronic_permittivity": 3.19, "refractive_index": 1.79, "principal_refractive_indices": [1.751, 1.802, 1.802], "birefringence": 0.052, "reflectance_below_the_gap": 0.079, "electronic_polarisability_Å3_per_formula_unit": 13.0, "electronic_permittivity_tensor": [[3.25, 0, 0], [0, 3.25, 0], [0, 0, 3.06]], "born_charges_e": [{"site": "Mg1", "mean": 1.95, "tensor": [[1.81, 0, 0], [0, 1.81, 0], [0, 0, 2.22]]}, {"site": "Mg2", "mean": 1.9, "tensor": [[1.81, 0, 0], [0, 1.81, 0], [0, 0, 2.08]]}, {"site": "Mg3", "mean": 1.96, "tensor": [[1.82, 0, 0], [0, 1.82, 0], [0, 0, 2.22]]}, {"site": "In", "mean": 3.15, "tensor": [[3.55, 0, 0], [0, 3.55, 0], [0, 0, 2.34]]}, {"site": "Ga", "mean": 2.86, "tensor": [[2.88, 0, 0], [0, 2.88, 0], [0, 0, 2.81]]}, {"site": "O1", "mean": -2.03, "tensor": [[-2.27, 0, 0], [0, -2.27, 0], [0, 0, -1.56]]}, {"site": "O2", "mean": -1.91, "tensor": [[-1.84, 0, 0], [0, -1.84, 0], [0, 0, -2.06]]}, {"site": "O3", "mean": -1.86, "tensor": [[-1.74, 0, 0], [0, -1.74, 0], [0, 0, -2.1]]}, {"site": "O4", "mean": -1.87, "tensor": [[-1.73, 0, 0], [0, -1.73, 0], [0, 0, -2.13]]}, {"site": "O5", "mean": -2.06, "tensor": [[-2.14, 0, 0], [0, -2.14, 0], [0, 0, -1.9]]}, {"site": "O6", "mean": -2.07, "tensor": [[-2.14, 0, 0], [0, -2.14, 0], [0, 0, -1.92]]}]}, "structure": {"cell": {"a": 3.319, "c": 40.596}, "sites": [["Mg", "3a", 0, 0, 0], ["Mg", "3a", 0, 0, 0.1208], ["Mg", "3a", 0, 0, 0.5169], ["In", "3a", 0, 0, 0.2584], ["Ga", "3a", 0, 0, 0.3941], ["O", "3a", 0, 0, 0.0612], ["O", "3a", 0, 0, 0.1692], ["O", "3a", 0, 0, 0.3467], ["O", "3a", 0, 0, 0.4418], ["O", "3a", 0, 0, 0.5654], ["O", "3a", 0, 0, 0.9519]], "relaxed_in": "r²SCAN", "starting_structure": "a calculated one, made by putting other elements into a structure from the Materials Project or the Crystallography Open Database and relaxing it with the learned potential PET-OMat"}, "ground_state": {"method": "r²SCAN", "program": "dft", "energy_above_hull_meV_per_atom": 52, "magnetic_order": "none"}, "run_times": {"this_property": ["HSE06 single point (11 atoms, 49 k-points): 10 s on 16 vCPUs (AMD EPYC).", "HSE06 DFPT permittivity and Born charges with their ground state (11 atoms, 49 k-points, further k-points of its own for the field's response): 31 s on 16 vCPUs (AMD EPYC).", "Together these used 11 vCPU-minutes."]}}